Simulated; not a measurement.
{"series": "Guests on N's site in BN (F-43m)", "what_changes": "the guest", "about": "These values are gathered from the members' own records, and the series may have further members that aren't given here. A pair of members is compared in the methods that have both. The methods disagree on it if two put it in opposite orders, each by more than any stated margin, and it's otherwise too close to tell if one is within that margin. Signs are counted likewise. A percentage is null where the mean size is within the margin. Agreement between methods doesn't show that they're right.", "quantities": [{"quantity": "the donor level, at which it stops being positive, in eV below the conduction-band bottom", "methods_and_checks": ["Each member is one guest atom in a supercell at one k-point, corrected for the cell's size, and usually by a larger cell in r²SCAN, which in narrow gaps has four. With VASP its structures were searched for in PBEsol and relaxed in r²SCAN, with rVV10 where that is named. The hybrids HSE06 and DD-RSH-CAM, in our DFT code, start mainly from those and from each other's, and r²SCAN's levels are set against HSE06's band edges, so the three aren't independent. Spin–orbit coupling is left out. Where an element has several sites, members may be on different ones. A value that isn't settled is left out, and the members' own records have further doubts. On 104 measured levels r²SCAN was 14% of the gap off on average, which passed our mark. It missed on 3d metals on a site and in Ge. On 105 measured levels HSE06 was 13% of the gap off on average, which passed our mark. It missed on 3d metals on a site, on interstitials and in Ge. On 98 measured levels DD-RSH-CAM was 16% of the gap off on average, which passed our mark. It missed on 3d metals on a site, on interstitials, in Ge, on single acceptors, on interstitial hydrogen and on 3d metals. The tests of the method as it's run here weren't blind: the calculation, and our rules for which values count, were refined after results on those cases had been seen, though nothing was fitted to them. In earlier blind tests against measurement, all three passed our mark on hydrogen and missed it on single donors, and r²SCAN passed it on 3d metals and missed it on single acceptors. A level in the gap is never negative, so the tally of signs says nothing here."], "members": [{"member": "H", "r²SCAN": 2.19, "HSE06": 2.38, "DD-RSH-CAM": 2.6}, {"member": "C", "note": "It isn't settled in r²SCAN. It was also given starting structures that our other runs suggested, which other members may have lacked.", "HSE06": 5.58, "DD-RSH-CAM": 5.83}, {"member": "O", "note": "It is (+1/−1) in HSE06 and DD-RSH-CAM. It isn't settled in r²SCAN.", "HSE06": 0.4, "DD-RSH-CAM": 0.67}, {"member": "F", "r²SCAN": 0.9, "HSE06": 1.03, "DD-RSH-CAM": 1.28}, {"member": "P", "r²SCAN": 5.07, "HSE06": 5.44, "DD-RSH-CAM": 5.78}, {"member": "S", "note": "A hydrogen-like model gives it in each method.", "r²SCAN": 0.11, "HSE06": 0.11, "DD-RSH-CAM": 0.11}, {"member": "Cl", "r²SCAN": 0.61, "HSE06": 0.73, "DD-RSH-CAM": 0.95}, {"member": "As", "r²SCAN": 4.71, "HSE06": 5.02, "DD-RSH-CAM": 5.33}, {"member": "Se", "note": "A hydrogen-like model gives it in r²SCAN and HSE06. It isn't settled in DD-RSH-CAM.", "r²SCAN": 0.11, "HSE06": 0.11}, {"member": "Br", "r²SCAN": 0.66, "HSE06": 0.79, "DD-RSH-CAM": 1.0}], "agreement": {"margin": 0.05, "all methods": {"on_each_member's_sign": {"agree": 10, "disagree": 0}, "on_each_pair's_order": {"agree": 40, "disagree": 0, "too_close_to_tell": 3}}, "DD-RSH-CAM against HSE06": {"on_each_member's_sign": {"agree": 9, "disagree": 0}, "on_each_pair's_order": {"agree": 34, "disagree": 0, "too_close_to_tell": 2}, "mean_difference": 0.23, "mean_absolute_difference_as_percent_of_the_mean_size": 9.6, "mean_absolute_difference_in_changes_between_members_as_percent_of_their_mean_size": 3.8}, "r²SCAN against HSE06": {"on_each_member's_sign": {"agree": 8, "disagree": 0}, "on_each_pair's_order": {"agree": 26, "disagree": 0, "too_close_to_tell": 2}, "mean_difference": -0.156, "mean_absolute_difference_as_percent_of_the_mean_size": 8.0, "mean_absolute_difference_in_changes_between_members_as_percent_of_their_mean_size": 6.5}}}, {"quantity": "the acceptor level, at which it turns negative, in eV above the valence-band top", "methods_and_checks": ["Each member is one guest atom in a supercell at one k-point, corrected for the cell's size, and usually by a larger cell in r²SCAN, which in narrow gaps has four. With VASP its structures were searched for in PBEsol and relaxed in r²SCAN, with rVV10 where that is named. The hybrids HSE06 and DD-RSH-CAM, in our DFT code, start mainly from those and from each other's, and r²SCAN's levels are set against HSE06's band edges, so the three aren't independent. Spin–orbit coupling is left out. Where an element has several sites, members may be on different ones. A value that isn't settled is left out, and the members' own records have further doubts. On 104 measured levels r²SCAN was 14% of the gap off on average, which passed our mark. It missed on 3d metals on a site and in Ge. On 105 measured levels HSE06 was 13% of the gap off on average, which passed our mark. It missed on 3d metals on a site, on interstitials and in Ge. On 98 measured levels DD-RSH-CAM was 16% of the gap off on average, which passed our mark. It missed on 3d metals on a site, on interstitials, in Ge, on single acceptors, on interstitial hydrogen and on 3d metals. The tests of the method as it's run here weren't blind: the calculation, and our rules for which values count, were refined after results on those cases had been seen, though nothing was fitted to them. In earlier blind tests against measurement, all three passed our mark on hydrogen and missed it on single donors, and r²SCAN passed it on 3d metals and missed it on single acceptors. A level in the gap is never negative, so the tally of signs says nothing here."], "members": [{"member": "H", "note": "It is (0/−2) in each method.", "r²SCAN": 4.02, "HSE06": 3.96, "DD-RSH-CAM": 4.44}, {"member": "C", "note": "It rests on a trapped carrier's orbital in r²SCAN. It was also given starting structures that our other runs suggested, which other members may have lacked.", "r²SCAN": 1.31, "HSE06": 1.06, "DD-RSH-CAM": 1.49}, {"member": "O", "note": "It is (+1/−1) in HSE06 and DD-RSH-CAM. None is counted, though there may be one, in r²SCAN.", "HSE06": 5.39, "DD-RSH-CAM": 5.88}, {"member": "F", "note": "None is counted, though there may be one, in each method."}, {"member": "Si", "note": "It rests on a trapped carrier's orbital in r²SCAN.", "r²SCAN": 3.08, "HSE06": 2.79, "DD-RSH-CAM": 3.27}, {"member": "P", "note": "None was found in each method."}, {"member": "S", "note": "None is counted, though there may be one, in each method."}, {"member": "Cl", "r²SCAN": 5.62, "HSE06": 5.51, "DD-RSH-CAM": 6.01}, {"member": "As", "note": "None was found in each method."}, {"member": "Se", "note": "None is counted, though there may be one, in r²SCAN and HSE06. It isn't settled in DD-RSH-CAM."}, {"member": "Br", "r²SCAN": 5.75, "HSE06": 5.66, "DD-RSH-CAM": 6.17}], "agreement": {"margin": 0.05, "all methods": {"on_each_member's_sign": {"agree": 6, "disagree": 0}, "on_each_pair's_order": {"agree": 15, "disagree": 0}}, "DD-RSH-CAM against HSE06": {"on_each_member's_sign": {"agree": 6, "disagree": 0}, "on_each_pair's_order": {"agree": 15, "disagree": 0}, "mean_difference": 0.482, "mean_absolute_difference_as_percent_of_the_mean_size": 11.9, "mean_absolute_difference_in_changes_between_members_as_percent_of_their_mean_size": 1.4}, "r²SCAN against HSE06": {"on_each_member's_sign": {"agree": 5, "disagree": 0}, "on_each_pair's_order": {"agree": 10, "disagree": 0}, "mean_difference": 0.16, "mean_absolute_difference_as_percent_of_the_mean_size": 4.2, "mean_absolute_difference_in_changes_between_members_as_percent_of_their_mean_size": 5.2}}}, {"quantity": "formation energy from the elements at 0 K, with the Fermi level in mid-gap, in eV", "methods_and_checks": ["The guest comes from its element at 0 K, and any atom that it replaces returns to its own, so no compound limits their chemical potentials. The Fermi level is in the middle of HSE06's gap, and each method has its own lowest charge there. The elements have r²SCAN's structures and magnetic orders in each method, but for weak moments and moves worth under 0.05 eV, and any change that r²SCAN found in a larger supercell is added in each. Unless it's noted otherwise, the r²SCAN and rev-vdW-DF2 values are VASP's, shifted by our DFT code's difference from it on single points in r²SCAN. The HSE06 value comes from the same code and supercells as its levels, with no dispersion forces. The rev-vdW-DF2 value comes from single points in VASP on r²SCAN's structures and spins, at each charge within 0.5 eV of the lowest in r²SCAN. HSE06's and rev-vdW-DF2's formation energies haven't been checked against measurements."], "members": [{"member": "H", "r²SCAN": 7.16, "HSE06": 7.39, "rev-vdW-DF2": 7.38}, {"member": "C", "note": "It was also given starting structures that our other runs suggested, which other members may have lacked.", "r²SCAN": 3.21, "HSE06": 3.06, "rev-vdW-DF2": 3.1}, {"member": "O", "r²SCAN": -0.25, "HSE06": -0.06, "rev-vdW-DF2": -0.12}, {"member": "F", "r²SCAN": 3.49, "HSE06": 3.87, "rev-vdW-DF2": 3.93}, {"member": "P", "r²SCAN": 7.14, "HSE06": 6.8, "rev-vdW-DF2": 7.02}, {"member": "S", "r²SCAN": 6.01, "HSE06": 5.82, "rev-vdW-DF2": 5.98}, {"member": "Cl", "r²SCAN": 9.12, "HSE06": 9.24, "rev-vdW-DF2": 9.14}, {"member": "As", "note": "The shift of VASP's values is 0.29 eV downwards.", "r²SCAN": 10.04, "HSE06": 9.68, "rev-vdW-DF2": 9.93}, {"member": "Se", "note": "The shift of VASP's values is 0.23 eV downwards.", "r²SCAN": 9.33, "HSE06": 9.01, "rev-vdW-DF2": 9.36}, {"member": "Br", "note": "The shift of VASP's values is 0.20 eV downwards.", "r²SCAN": 12.45, "HSE06": 12.26, "rev-vdW-DF2": 12.47}], "agreement": {"margin": 0.1, "all methods": {"on_each_member's_sign": {"agree": 9, "disagree": 0, "too_close_to_tell": 1}, "on_each_pair's_order": {"agree": 43, "disagree": 1, "too_close_to_tell": 1}}, "HSE06 against r²SCAN": {"on_each_member's_sign": {"agree": 9, "disagree": 0, "too_close_to_tell": 1}, "on_each_pair's_order": {"agree": 43, "disagree": 1, "too_close_to_tell": 1}, "mean_difference": -0.063, "mean_absolute_difference_as_percent_of_the_mean_size": 3.6, "mean_absolute_difference_in_changes_between_members_as_percent_of_their_mean_size": 7.1}, "rev-vdW-DF2 against r²SCAN": {"on_each_member's_sign": {"agree": 10, "disagree": 0}, "on_each_pair's_order": {"agree": 44, "disagree": 0, "too_close_to_tell": 1}, "mean_difference": 0.049, "mean_absolute_difference_as_percent_of_the_mean_size": 1.8, "mean_absolute_difference_in_changes_between_members_as_percent_of_their_mean_size": 4.4}}}, {"quantity": "its charge with the Fermi level in mid-gap", "methods_and_checks": ["Each member is one guest atom in a supercell at one k-point, corrected for the cell's size, and usually by a larger cell in r²SCAN, which in narrow gaps has four. With VASP its structures were searched for in PBEsol and relaxed in r²SCAN, with rVV10 where that is named. The hybrids HSE06 and DD-RSH-CAM, in our DFT code, start mainly from those and from each other's, and r²SCAN's levels are set against HSE06's band edges, so the three aren't independent. Spin–orbit coupling is left out. Where an element has several sites, members may be on different ones. A value that isn't settled is left out, and the members' own records have further doubts. On 104 measured levels r²SCAN was 14% of the gap off on average, which passed our mark. It missed on 3d metals on a site and in Ge. On 105 measured levels HSE06 was 13% of the gap off on average, which passed our mark. It missed on 3d metals on a site, on interstitials and in Ge. On 98 measured levels DD-RSH-CAM was 16% of the gap off on average, which passed our mark. It missed on 3d metals on a site, on interstitials, in Ge, on single acceptors, on interstitial hydrogen and on 3d metals. The tests of the method as it's run here weren't blind: the calculation, and our rules for which values count, were refined after results on those cases had been seen, though nothing was fitted to them. In earlier blind tests against measurement, all three passed our mark on hydrogen and missed it on single donors, and r²SCAN passed it on 3d metals and missed it on single acceptors. In the tallies, a charge of 0 or two equal charges count as too close to tell."], "members": [{"member": "H", "r²SCAN": 2.0, "HSE06": 2.0, "DD-RSH-CAM": 2.0}, {"member": "C", "note": "It was also given starting structures that our other runs suggested, which other members may have lacked.", "r²SCAN": -1.0, "HSE06": -1.0, "DD-RSH-CAM": -1.0}, {"member": "O", "r²SCAN": 1.0, "HSE06": 1.0, "DD-RSH-CAM": 1.0}, {"member": "F", "r²SCAN": 2.0, "HSE06": 2.0, "DD-RSH-CAM": 2.0}, {"member": "P", "r²SCAN": 0.0, "HSE06": 0.0, "DD-RSH-CAM": 0.0}, {"member": "S", "r²SCAN": 1.0, "HSE06": 1.0, "DD-RSH-CAM": 1.0}, {"member": "Cl", "r²SCAN": 2.0, "HSE06": 2.0, "DD-RSH-CAM": 2.0}, {"member": "As", "r²SCAN": 0.0, "HSE06": 0.0, "DD-RSH-CAM": 0.0}, {"member": "Se", "r²SCAN": 1.0, "HSE06": 1.0}, {"member": "Br", "r²SCAN": 2.0, "HSE06": 2.0, "DD-RSH-CAM": 2.0}], "agreement": {"all methods": {"on_each_member's_sign": {"agree": 8, "disagree": 0, "too_close_to_tell": 2}, "on_each_pair's_order": {"agree": 35, "disagree": 0, "too_close_to_tell": 10}}, "HSE06 against r²SCAN": {"on_each_member's_sign": {"agree": 8, "disagree": 0, "too_close_to_tell": 2}, "on_each_pair's_order": {"agree": 35, "disagree": 0, "too_close_to_tell": 10}, "mean_difference": 0.0, "mean_absolute_difference_as_percent_of_the_mean_size": 0.0, "mean_absolute_difference_in_changes_between_members_as_percent_of_their_mean_size": 0.0}, "DD-RSH-CAM against r²SCAN": {"on_each_member's_sign": {"agree": 7, "disagree": 0, "too_close_to_tell": 2}, "on_each_pair's_order": {"agree": 28, "disagree": 0, "too_close_to_tell": 8}, "mean_difference": 0.0, "mean_absolute_difference_as_percent_of_the_mean_size": 0.0, "mean_absolute_difference_in_changes_between_members_as_percent_of_their_mean_size": 0.0}}}, {"quantity": "the distance from the guest to its nearest atom at that charge, in Å", "methods_and_checks": ["It is VASP's, in the first supercell, after a search in PBEsol, and wasn't checked against measurement. Each functional relaxes from the last one's structure, and stops once it's predicted to gain under 8 meV more (16 in r²SCAN, after its first step), so distances may be a few hundredths of an Å off its own minimum, or still the last one's."], "members": [{"member": "H", "r²SCAN": 1.68}, {"member": "C", "note": "It was also given starting structures that our other runs suggested, which other members may have lacked.", "r²SCAN": 1.55}, {"member": "O", "r²SCAN": 1.63}, {"member": "F", "r²SCAN": 1.75}, {"member": "P", "r²SCAN": 1.75}, {"member": "S", "r²SCAN": 1.78}, {"member": "Cl", "r²SCAN": 1.85}, {"member": "As", "r²SCAN": 1.81}, {"member": "Se", "r²SCAN": 1.83}, {"member": "Br", "r²SCAN": 1.9}]}]}